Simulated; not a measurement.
{"formula": "Ti", "space_group": "P6/mmm", "property": "a calculation that gave no result", "of": {"calculation": "a search for hops corrected by DFT", "settings": {"ion": "Ti", "by": "interstitial", "directions": 1}}, "method": {"name": "a search for hops corrected by DFT, for the crystal as relaxed in r²SCAN", "program": "UPET 0.3.1, and the DFT code"}, "notes": ["Those differ slightly, which adds to the error of any difference between the runs, and can by itself fail a check."], "caution": "The crystal's structure or ground state is in some doubt; see the notes after the results.", "structure": {"cell": {"a": 4.604, "c": 2.802}, "sites": [["Ti", "1a", 0, 0, 0], ["Ti", "2d", "1/3", "2/3", 0.5]], "relaxed_in": "r²SCAN", "starting_structure": "a calculated one from the Materials Project"}, "ground_state": {"method": "r²SCAN", "program": "dft", "energy_above_hull_meV_per_atom": 0, "magnetic_order": "ferrimagnetic", "kind_of_order_is_decided_in_this_method": false}, "notes_on_the_results": {"notes": ["No barrier is given for interstitial Ti, since a calculation of the supercell couldn't be completed. The search ran in the learned potential PET-OMat, in a supercell of 48 atoms that repeats every 9.2 Å, with the crystal's lattice held. The interstitial is neutral, since the crystal is a metal. As the potential relaxes it in this supercell, without DFT, the interstitial can rest in several forms. Form A is spread out, with 3 Ti atoms off their sites in place of 2, whose sites span 2.66 Å. Form B, which is 0.08 eV higher, is a pair of Ti atoms 2.13 Å apart that share one Ti1 site. Form C, which is 0.10 eV higher, is a pair of Ti atoms 2.17 Å apart that share one Ti2 site. In r²SCAN, form B is the lowest, and form A is 0.20 eV higher and form C is 0.25 eV higher. Energies are counted from the interstitial's lowest form, and the potential's values, in the same supercell, are in brackets. Those values, all of the potential's other figures below and the lengths of the hops come from structures that the potential relaxed and DFT didn't. The potential's figures are counted from its own lowest form, which it puts 0.09 eV below the one that is lowest in r²SCAN. The interstitial's hop calculated in r²SCAN is one from form B to form A, in which 4 atoms move together, by 1.71, 1.39, 1.06 and 0.81 Å, with its saddle at 0.54 eV (0.26). DFT's steps broke off before they had settled the saddle at 0.54 eV, so that energy is only the last step's, and is no result. The potential's own energies, on structures that it relaxed and DFT didn't, give 0.26 eV in this supercell. Taken as they stand, DFT's give a path in all three directions at 0.54 eV. That figure comes from a run that broke down, so it is no result. For such a defect a potential can be much farther from DFT than for a simple ion in a salt. In the supercell the potential has 0.33 eV for the saddle that limits its own easiest path, and on the same structures, with no atom moved, a second potential, MACE-MPA-0, has 0.12 eV.", "The remaining notes are on the crystal's structure and ground state.", "The magnetic order is undecided, since the lowest states are too close to rank with confidence. DFT often gives a metal weak moments that the real one lacks, so this one's may not be real."]}, "run_times": {"this_calculation": ["The learned potential PET-OMat, relaxations and nudged elastic bands for an interstitial's hops, then single points of the smaller cell in MACE-MPA-0 (49 atoms, at least 14 paths, minima and saddles relaxed again with 289 atoms): 14 min on 16 vCPUs (AMD EPYC).", "The learned potential PET-OMat, finite-difference Hessian to precondition DFT's steps, 4 runs (49 atoms): 31 to 32 s each on 4 vCPUs (AMD EPYC), summing to 2.1 min.", "r²SCAN single point, 9 runs (49 atoms, 100 k-points, spin-polarised): 4.2 to 12 min each on 16 vCPUs (AMD EPYC), summing to 63 min.", "r²SCAN single point, 7 runs (49 atoms, 100 k-points, spin-polarised): 26 to 36 min each on 16 vCPUs (AMD EPYC), summing to 3.6 h.", "r²SCAN single point, with its SCF unconverged, 2 runs (49 atoms, 100 k-points, spin-polarised): 2.5 to 4.9 h each on 16 vCPUs (AMD EPYC).", "r²SCAN single point, out of memory (49 atoms, 100 k-points, spin-polarised): 3 s on 32 vCPUs (AMD EPYC).", "Together these used 197 vCPU-hours."]}}